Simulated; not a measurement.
{"formula": "Rb2AgCrSe4", "space_group": "Fddd", "property": "orbital make-up of the electronic states", "method": {"name": "r²SCAN+rVV10, with Löwdin's projections of the states", "program": "our DFT code", "known_error": "In our tests on 61 crystals, our DFT code and VASP agreed within 0.05 eV on a centre and 1 point on a share nine times in ten, but another choice of orbitals often changes a share by 10 to 60% of itself, and typically moves a centre by 0.1 eV, or by 0.3 for an early metal's d and 0.7 for a metal's p."}, "notes": ["Our DFT code projects the states on free atoms' orbitals, made orthogonal by Löwdin's method, and our own script averages over energy, so counts and shares are approximate.", "A shell's centre is the mean energy of the middle 80% of its filled states, over all its element's atoms, and its marks are the means around their 10% and 90% points. Its count includes its share of the bonds, so a formally empty shell has one too.", "Energies are from the Fermi level, and states are counted down to −12 eV, or −17 for Rb 4p, Cr 3d and Se 4p. A shell may have gaps between its marks, so its centre is a mean and needn't be a level. Weight in a distant band can pull a mark far out, and the centre too.", "Densities of states are of both spins, and are converged to about 5%, except beside narrow peaks and in dips. Those at the Fermi level are averaged over about 0.1 eV, so beside a steep edge they take in its tail.", "The empty d shell of Rb isn't projected on, though those of Ca, Sr and Ba are. So the other atoms' figures take in part of that weight, and can read up to about a fifth higher than they would beside one of those three.", "The rest of the states lies in shells that aren't named, such as most elements' outer s, or in no orbital, as between the atoms. Most metals' empty p shells aren't projected on, so their neighbours' counts and shares take in part of that weight.", "These states are calculated without spin–orbit coupling, which would split Rb 4p and Se 4p.", "The remaining notes are on the crystal's structure and ground state.", "Without a U, r²SCAN+rVV10 can turn an insulating sulfide or selenide with moments into a metal, as r²SCAN did GaV₄S₈ in our tests, though most such metals had no gap in HSE06 either.", "r²SCAN+rVV10 can give a metal moments that are too large, or that the real one lacks, and can choose the wrong order."], "caution": "The crystal's structure or ground state is in some doubt; see the notes after the results.", "values": {"filled_shells": {"Rb 4p": {"electrons_per_atom": 6.0, "centre_eV": -10.81, "lower_mark_eV": -10.9, "upper_mark_eV": -10.7}, "Ag 4d": {"electrons_per_atom": 9.7, "centre_eV": -3.96, "lower_mark_eV": -4.6, "upper_mark_eV": -1.8}, "Cr 3d": {"electrons_per_atom": 5.0, "centre_eV": -2.53, "lower_mark_eV": -5.0, "upper_mark_eV": -0.8}, "Se 4p": {"electrons_per_atom": 4.7, "centre_eV": -2.3, "lower_mark_eV": -4.2, "upper_mark_eV": -0.6}}, "states_at_the_fermi_level_per_eV_per_atom": 0.43, "mean_states_per_eV_per_atom_in_ranges_from_the_fermi_level": {"−1.5 to 0 eV": 0.58, "−0.3 to 0 eV": 0.34, "0 to 0.3 eV": 0.4, "0 to 1.5 eV": 0.23}, "shares_at_the_fermi_level_percent": {"Se 4p": 52, "Cr 3d": 40, "Ag 4d": 3, "the rest": 5}, "states_at_the_fermi_level_per_eV_per_atom_of_its_element": {"Ag 4d": 0.11, "Cr 3d": 1.37, "Se 4p": 0.44}}, "structure": {"origin_choice": 2, "cell": {"a": 6.088, "b": 13.247, "c": 23.617}, "sites": [["Rb", "16g", 0.125, 0.125, 0.4437], ["Ag", "8a", 0.125, 0.125, 0.125], ["Cr", "8b", 0.125, 0.125, 0.625], ["Se", "32h", 0.0839, 0.2737, 0.932]], "relaxed_in": "r²SCAN+rVV10", "starting_structure": "a calculated one, made by putting other elements into a structure from the Materials Project or the Crystallography Open Database and relaxing it with the learned potential PET-OMat"}, "ground_state": {"method": "r²SCAN+rVV10", "program": "our DFT code", "energy_above_hull_meV_per_atom": 96, "magnetic_order": "ferromagnetic", "kind_of_order_is_decided_in_this_method": false}, "notes_on_the_results": {"notes": ["Within 1.5 eV of the Fermi level the density of states, per eV and atom and averaged over about 0.1 eV, is highest (1.04) at −0.60 eV. It stays above half of that from −1.13 to −0.33 eV. Unaveraged, it is under 0.002, as in a gap or a very light band, from about +0.32 to +0.87 eV.", "The remaining notes are on the crystal's structure and ground state.", "The magnetic order is undecided, since the lowest states are too close to rank with confidence."]}, "run_times": {"this_property": ["Our DFT code, r²SCAN+rVV10 single point with density of states (16 atoms, 7×7×7 k-mesh, 12×12×12 k-mesh for the density of states, spin-polarised): 8.7 min on 16 vCPUs (Intel Xeon)."]}}